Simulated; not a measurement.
{"formula": "Sr3Fe2O5", "space_group": "Immm", "property": "relaxed structure and formation energy", "method": {"name": "r²SCAN+U (U = 2.5 eV on Fe)", "program": "dft", "known_error": "On oxides and halides with a U in our tests, it missed measured formation enthalpies by 0.03 eV per atom and volumes by 1% on average. Its competing phases and elements may have used any of our builds. Put on one zero, their energies agreed within 0.13 meV per atom in nine of ten, but about one magnetic run in fifty ended in another state."}, "notes": ["A learned potential took the relaxation's first steps, and DFT finished it. No distortion of lower symmetry was looked for, except any that an order of spins or orbitals brings, so the crystal may be unstable against one.", "The hull is built from a list of measured and predicted phases of these elements, in the same method. Most of those were relaxed by a learned potential and then loosely by DFT, which in a few left the potential's cell as it was.", "The energies of the metals with a U, and of O₂, F₂ and Cl₂, each have a shift that is fitted to measured formation enthalpies.", "A label such as Sr1 counts that element's sites, in the structure's order.", "The formation energy is relative to fcc Sr (ferromagnetic in r²SCAN, unlike the real metal; the moments lower that metal by about 8 meV per Sr atom), Fe's fitted energy and O₂'s fitted energy.", "Its gap is called direct or indirect in the zone of the magnetic cell, which is twice as large as the crystal's primitive cell and folds its bands.", "In our tests on oxides, the gap in r²SCAN with a U missed measured ones by 0.5 eV on average, and was about as often too wide as too narrow.", "r²SCAN+U can choose the wrong magnetic order, or give one to a crystal that really has none."], "caution": "Some of these results are doubtful; see the notes after them.", "structure": {"cell": {"a": 3.502, "b": 3.971, "c": 20.945}, "sites": [["Sr", "2a", 0, 0, 0], ["Sr", "4i", 0, 0, 0.1878], ["Fe", "4i", 0, 0, 0.4036], ["O", "2c", 0.5, 0.5, 0], ["O", "4i", 0, 0, 0.3073], ["O", "4j", 0.5, 0, 0.0955]], "relaxed_in": "r²SCAN+U (U = 2.5 eV on Fe)", "before_relaxation": {"source": "a calculated one from the Materials Project", "space_group": "Immm", "cell": {"a": 3.549, "b": 3.924, "c": 20.611}, "sites": [["Sr", "2a", 0, 0, 0], ["Sr", "4i", 0, 0, 0.1861], ["Fe", "4i", 0, 0, 0.4039], ["O", "2c", 0.5, 0.5, 0], ["O", "4i", 0, 0, 0.3086], ["O", "4j", 0.5, 0, 0.0949]]}}, "values": {"formation_energy_eV_per_atom": -2.465, "energy_above_hull_meV_per_atom": 15, "band_gap_eV": 1.45, "gap_is_direct": false, "least_direct_gap_eV": 1.81, "density_g_per_cm3": 5.18, "volume_Å3_per_atom": 14.56, "magnetic_order": "antiferromagnetic", "kind_of_order_is_decided_in_this_method": true, "net_moment_μB_per_formula_unit": 0.0, "dimensions_of_bonding": 3, "is_polar": false, "nearest_neighbours_Å": {"Fe–O": 1.99, "Sr–O": 2.5}, "neighbours": {"Sr1": "8 O (4 at 2.65 and 4 at 2.66 Å) [distorted SrO₈ cube]", "Sr2": "7 O (1 at 2.50, 2 at 2.61 and 4 at 2.65 Å)", "Fe": "4 O (2 at 1.99 and 2 at 2.02 Å) [FeO₄ square]", "O1": "2 Fe at 2.02 Å (180° apart) and 4 Sr at 2.65 Å", "O2": "1 Fe at 2.02 Å and 5 Sr (1 at 2.50 and 4 at 2.65 Å)", "O3": "2 Fe at 1.99 Å (179° apart) and 4 Sr (2 at 2.61 and 2 at 2.66 Å)"}, "shortest_distances_of_other_pairs_Å": {"Sr–Fe": 3.27, "Sr–Sr": 3.5, "Fe–Fe": 3.5}, "lowest_mixture_of_other_formulas": [{"formula": "Sr3Fe2O6", "space_group": "I4/mmm", "share_of_atoms": 0.733, "formation_energy_eV_per_atom": -2.55, "structure_is_from": "the Materials Project"}, {"formula": "SrO", "space_group": "Fm-3m", "share_of_atoms": 0.2, "formation_energy_eV_per_atom": -3.05, "structure_is_from": "the Materials Project"}, {"formula": "Fe", "share_of_atoms": 0.067}], "energy_above_that_mixture_meV_per_atom": 15}, "measured": ["The measured magnetic order is antiferromagnetic, in a G-type pattern, by neutron diffraction, on a powder (quoted by Hao et al., RSC Advances, 2016).", "The measured ordered moment of its Fe atoms is 2.76 μB, at 1.4 K, by neutron diffraction, on a powder (Kageyama et al., 2008).", "A real order can be non-collinear, or repeat over a longer distance than any of the few arrangements that are calculated.", "An ordered moment that is measured by neutrons includes the orbital part, and in an antiferromagnet is lowered by zero-point fluctuations of the spins, while a calculated one is the spin within a sphere."], "notes_on_the_results": {"notes": ["Through its 8 O, Sr1 shares faces with 2 Sr, edges with 4 Sr and 8 Fe, and corners with 8 Sr. Through its 7 O, Sr2 shares faces with 2 Sr, edges with 7 Sr and 4 Fe, and corners with 6 Sr and 1 Fe. Through its 4 O, Fe shares edges with 8 Sr, and corners with 1 Sr and 3 Fe (Fe–O–Fe 179 to 180°).", "Learned potentials relaxed some other structures of this formula and put them higher, and DFT didn't calculate them. The nearest is in space group Cmmm, and is estimated to lie about 65 meV per atom higher.", "The relaxed crystal is itself among the listed phases, one from the Materials Project, and the Materials Project or the COD lists a sample in its space group.", "The lowest calculated mixture of competing phases rests on the fitted energy of Fe, with which that metal's compounds are usually off by 0.1 eV for each of its atoms, and seldom by over 0.3. Alloys and other metal-rich compounds of Fe are left out in r²SCAN+U, and one of them might lower the mixture.", "Occupations of the d shells' natural orbitals, out of 1 for each spin, with U = 2.5 eV on Fe: Fe, majority 1.00 × 3, 0.99, 0.96 and minority 0.85, 0.23, 0.09, 0.06 × 2.", "The electrons with a U may settle in several states, and this is the lowest that a search found in this cell."]}, "run_times": {"relaxation_and_ground_state": ["r²SCAN+U single point, 20 runs: from 7 s (10 atoms, 80 k-points, spin-polarised) to 88 s (20 atoms, 120 k-points, spin-polarised, light settings) on 4 vCPUs, summing to 9.5 min.", "r²SCAN+U single point, 2 runs (20 atoms, 72 k-points, spin-polarised, light settings): 11 s each on 16 vCPUs (AMD EPYC).", "r²SCAN+U search for the lowest filling of the orbitals, 2 runs (spin-polarised, light settings): 12 s (20 atoms, 10 k-points) and 17 s (10 atoms, 25 k-points) on 4 vCPUs.", "r²SCAN+U relaxation, 2 runs (spin-polarised, 5 steps): 19 s (10 atoms, 144 k-points) and 22 s (20 atoms, 40 k-points) on 4 vCPUs.", "r²SCAN+U single point with band energies, 3 runs (20 atoms, 162 k-points, spin-polarised): from 2.1 min (bands at 70 k-points) to 5.5 min (bands at 92 k-points) on 4 vCPUs, summing to 12 min.", "Together these used 97 vCPU-minutes."]}}